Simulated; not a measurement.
{"formula": "NbPd14Zn", "space_group": "P4/mmm", "property": "orbital make-up of the electronic states", "method": {"name": "r²SCAN, with Löwdin's projections of the states", "program": "our DFT code", "known_error": "In our tests on 61 crystals, our DFT code and VASP agreed within 0.05 eV on a centre and 1 point on a share nine times in ten, but another choice of orbitals often changes a share by 10 to 60% of itself, and typically moves a centre by 0.1 eV, or by 0.3 for an early metal's d and 0.7 for a metal's p."}, "notes": ["Our DFT code projects the states on free atoms' orbitals, made orthogonal by Löwdin's method, and our own script averages over energy, so counts and shares are approximate.", "A shell's centre is the mean energy of the middle 80% of its filled states, over all its element's atoms, and its marks are the means around their 10% and 90% points. Its count includes its share of the bonds, so a formally empty shell has one too.", "In our tests against measurement (in arXiv:1505.05245 and arXiv:2007.11150), r²SCAN put the d states of Zn and Cd 1.6 to 3.2 eV too high.", "Energies are from the Fermi level, and states are counted down to −12 eV, or −17 for Nb 4d and Zn 3d. A shell may have gaps between its marks, so its centre is a mean and needn't be a level. Weight in a distant band can pull a mark far out, and the centre too.", "Densities of states are of both spins, and are converged to about 5%, except beside narrow peaks and in dips. Those at the Fermi level are averaged over about 0.1 eV, so beside a steep edge they take in its tail.", "The rest of the states lies in shells that aren't named, such as most elements' outer s, or in no orbital, as between the atoms. Most metals' empty p shells aren't projected on, so their neighbours' counts and shares take in part of that weight."], "values": {"filled_shells": {"Nb 4d": {"electrons_per_atom": 3.8, "centre_eV": -3.43, "lower_mark_eV": -5.2, "upper_mark_eV": -1.0}, "Pd 4d": {"electrons_per_atom": 9.3, "centre_eV": -2.69, "lower_mark_eV": -4.7, "upper_mark_eV": -0.7}, "Zn 3d": {"electrons_per_atom": 10.0, "centre_eV": -7.03, "lower_mark_eV": -7.1, "upper_mark_eV": -6.4}}, "states_at_the_fermi_level_per_eV_per_atom": 0.86, "mean_states_per_eV_per_atom_in_ranges_from_the_fermi_level": {"−1.5 to 0 eV": 1.48, "−0.3 to 0 eV": 1.14, "0 to 0.3 eV": 0.74, "0 to 1.5 eV": 0.48}, "shares_at_the_fermi_level_percent": {"Pd 4d": 81, "Nb 4d": 5, "the rest": 13}, "states_at_the_fermi_level_per_eV_per_atom_of_its_element": {"Nb 4d": 0.72, "Pd 4d": 0.8, "Zn 3d": 0.011}}, "structure": {"cell": {"a": 5.56, "c": 7.732}, "sites": [["Nb", "1a", 0, 0, 0], ["Pd", "1b", 0, 0, 0.5], ["Pd", "1d", 0.5, 0.5, 0.5], ["Pd", "2e", 0, 0.5, 0.5], ["Pd", "2f", 0, 0.5, 0], ["Pd", "8r", 0.2491, 0.2491, 0.2434], ["Zn", "1c", 0.5, 0.5, 0]], "relaxed_in": "r²SCAN", "starting_structure": "a calculated one from the Alexandria database"}, "ground_state": {"method": "r²SCAN", "program": "our DFT code", "energy_above_hull_meV_per_atom": 33, "magnetic_order": "none"}, "notes_on_the_results": {"notes": ["Within 1.5 eV of the Fermi level the density of states, per eV and atom and averaged over about 0.1 eV, is highest (1.92) at the lower end of that range. Within 1.5 eV of the Fermi level it is lowest (0.29) at +0.90 eV."]}, "run_times": {"this_property": ["Our DFT code, r²SCAN single point with density of states (16 atoms, 245 k-points, 1,296-point k-mesh for the density of states): 59 s on 16 vCPUs (Intel Xeon)."]}}